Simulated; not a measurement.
{"formula": "In3Ga", "space_group": "Cmcm", "property": "electric field gradients and quadrupole couplings", "method": {"name": "r²SCAN", "program": "dft", "known_error": "In our tests on 74 crystals, 83 quadrupole couplings of various elements lay typically 10% from the measured ones, and within 25% four times in five, though small ones can be far off."}, "notes": ["The gradients are for atoms at rest. Vzz is the tensor's principal value of largest size. A coupling is the size of eQVzz/h, for the isotope's tabulated quadrupole moment Q (Stone, IAEA, INDC(NDS)-0833, 2021). A site's number counts its element's sites in the structure's order.", "Spin–orbit coupling is left out, which can move the gradients at and beside In. In our tests it moved some heavy elements' by next to nothing, and Bi's in Bi₂Se₃ by over half."], "caution": "Some of these results are doubtful; see the notes after them.", "values": {"sites": {"In1": {"Vzz_1e21_V_per_m2": -3.59, "asymmetry": 0.27, "isotope": "115In", "quadrupole_coupling_size_MHz": 67.0, "highest_NQR_line_MHz": 11.1}, "In2": {"Vzz_1e21_V_per_m2": -2.69, "asymmetry": 0.17, "isotope": "115In", "quadrupole_coupling_size_MHz": 50.2, "highest_NQR_line_MHz": 8.34}, "Ga": {"Vzz_1e21_V_per_m2": -3.08, "asymmetry": 0.91, "Vzz_axis": "along c", "isotope": "69Ga", "quadrupole_coupling_size_MHz": 12.7, "highest_NQR_line_MHz": 7.19}}}, "structure": {"cell": {"a": 3.445, "b": 13.028, "c": 8.651}, "sites": [["In", "4c", 0, 0.0408, 0.25], ["In", "8f", 0, 0.3721, 0.0507], ["Ga", "4c", 0, 0.7371, 0.25]], "relaxed_in": "r²SCAN", "starting_structure": "a calculated one from the Alexandria database"}, "ground_state": {"method": "r²SCAN", "program": "dft", "energy_above_hull_meV_per_atom": 47, "magnetic_order": "none"}, "notes_on_the_results": {"notes": ["By Löwdin's projections, Ga's p orbital along the axis of Vzz holds 0.70 electrons, and the two across it 0.61 each on average. These counts move charge from anions to cations, so they compare only between sites with like neighbours, and to about 0.03 electron. In our tests an imbalance of under 0.2 electron followed the gradient poorly.", "At In1 and In2, a coarser mesh of k-points may change the gradient by up to a quarter, or by 0.04 × 10²¹ V/m² where it is small.", "Where the asymmetry is near 1, Vzz's sign and axis say little."]}, "run_times": {"this_property": ["r²SCAN single point with electric field gradients, 2 runs (8 atoms): 12 s (960 k-points) and 18 s (2,400 k-points) on 16 vCPUs (AMD EPYC).", "r²SCAN single point (8 atoms, 450 k-points): 26 s on 4 vCPUs (AMD EPYC).", "Together these used 9.7 vCPU-minutes."]}}